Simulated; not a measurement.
{"formula": "Ir2ZrIn", "space_group": "I4/mmm", "property": "optical response and colour of a metal", "method": {"name": "r²SCAN", "program": "dft", "known_error": "In our tests on 21 metals, its reflectance near 633 nm missed the measured one by 4 percentage points in the median, but by 19 to 28 in copper, TiN and AuAl₂, and in an earlier test by 38 in VN."}, "notes": ["The spectrum is that of independent particles, without local fields or spin–orbit coupling. The free electrons' damping isn't calculated, but taken as 0.1 eV. The transitions between bands are smeared by 0.1 eV, and their lifetimes, which would smooth peaks and dips, are left out.", "A reflectance is a flat surface's at normal incidence, and the colour is that of its mirror reflection in daylight. They and ε are means over polarisations. The film is free-standing and has that mean ε, and the sunlight is AM1.5G. The sphere is far smaller than the wavelength, and a value for a range is a mean over photon energy. The dip is the lowest clear local minimum from 390 to 750 nm, and its place is only rough.", "The lowest plasmon is taken as the first energy at which ε₁ rises through zero with an ε₂ under 2, or under 5 if that zero is sharp. The strongest peak of energy loss can lie far higher. Over 8 eV ε₁ often grazes zero, so the plasmon can be many eV wide, and another zero could have counted. Its energy hasn't been tested against measurement."], "caution": "Some of these results are doubtful; see the notes after them.", "structure": {"cell": {"a": 4.329, "c": 7.295}, "sites": [["Ir", "4d", 0, 0.5, 0.25], ["Zr", "2a", 0, 0, 0], ["In", "2b", 0, 0, 0.5]], "relaxed_in": "r²SCAN", "starting_structure": "a calculated one from the Open Quantum Materials Database"}, "values": {"unscreened_plasma_energy_of_free_electrons_eV": 5.23, "least_unscreened_plasma_energy_over_polarisations_eV": 2.26, "polarisation_of_plasmon_and_onset": "along c", "lowest_plasmon_eV": 14.41, "interband_onset_eV": null, "reflectance_percent": {"450 nm": 53, "550 nm": 49, "633 nm": 50, "650 nm": 52}, "permittivity_at_633_nm": {"ε1": 17, "ε2": 18}, "dip_in_reflectance": {"wavelength_nm": 590, "reflectance_percent": 47}, "interband_ε2": {"0.5 eV": 2.1, "0.75 eV": 5.6, "1 eV": 10, "1.25 eV": 11, "1.5 eV": 12, "2 eV": 19, "3 eV": 19, "5 eV": 14}, "colour_CIELAB": {"L*": 76, "a*": 0, "b*": -3, "C*": 3}, "sunlight_absorbed_by_an_opaque_piece_percent": 43, "daylight_through_a_10_nm_film_percent": 17, "width_of_hyperbolic_range_eV": 1.34, "absorption_of_a_small_sphere_in_water_um2_per_um3": {"400 to 700 nm": 11, "700 to 1350 nm": 3.0}, "mean_interband_ε2_from_800_to_2500_nm": 8.7}, "ground_state": {"method": "r²SCAN", "program": "dft", "energy_above_hull_meV_per_atom": 0, "magnetic_order": "none"}, "notes_on_the_results": {"notes": ["The free electrons' plasma energy is 5.23 eV (2.3 across c and 8.5 along c). The plasmon is given for light polarised along c, where the crystal conducts best. That polarisation's ε₁ first rises through zero at 2.04 eV, but with an ε₂ of 6.0 that is too damped to count as a plasmon. The lowest zero that is sharp, or has little loss, is the plasmon at 14.41 eV.", "Up to 8 eV, the mean ε₂ of the transitions between bands has local peaks of 26 at 2.4 eV and 18 at 4.0 eV. For light polarised along c, the ε₂ of the transitions between bands is already over 1 at 0.3 eV, the lowest energy that is looked at, so no onset is given. A clear window, in which it stays under 1 just above the plasmon, is looked for only where the plasmon lies under 5 eV.", "At 633 nm, by axis, ε is 27 + 24i across c and −2.0 + 5.7i along c. Depending on the polarisation, it reflects 54% across c and 42% along c, a contrast of 11 points by the unrounded values.", "Between 0.5 and 5 eV, a small sphere of it in water absorbs with its most prominent peak at 1.91 eV, where its cross-section for each volume is 14 μm² per μm³ and ε is −3.2 + 5.7i for the polarisation that absorbs most. By 5 eV that cross-section has risen further, to 38. The sphere's plasmon needs ε₁ near −3.5 and a small ε₂.", "From 0.47 eV to 1.81 eV the crystal is hyperbolic: ε₁ is negative for one polarisation and positive for another, and in both larger in size than ε₂. The loss matters least at 0.64 eV, where ε is 21 + 6.5i across c and −155 + 28i along c. Its lower end is set by the positive ε₁, and just beyond it ε is 6.4 + 7.3i across c. Its upper end is set by the negative ε₁, and just beyond it ε is −5.6 + 5.6i along c.", "Its free electrons move almost only along one direction. Such a metal often opens a gap by a Peierls distortion, which needs a larger cell or less symmetry than the relaxation allows."]}, "run_times": {"this_property": ["r²SCAN single point with independent-particle optics (4 atoms, 800 k-points, 36 empty bands): 7.6 min on 4 vCPUs (AMD EPYC)."]}}